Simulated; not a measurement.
{"formula": "Y2ScAl", "space_group": "P4mm", "property": "Bader charges", "method": {"name": "r²SCAN, with Bader's analysis of the density", "program": "our DFT code", "known_error": "In our tests on over 100 crystals, our DFT code's and VASP's mean charges of an element differed by 0.01 e in the median, and by about 0.3 e at most, in perchlorates, where our DFT code's match a calculation with all the electrons."}, "notes": ["Sites are numbered by element in the order of the structure's list, and are given only where an element's atoms differ by 0.05 e or more.", "A Bader charge is not an oxidation state: in a salt it's usually smaller, and in an alloy it also counts how the atoms share the space.", "Our own script averages the atoms' charges, and gives any maximum of the density on a bond between two like atoms of a non-metal or metalloid to those atoms.", "Electrons between the atoms, as in an electride, count as an atom's unless the density has a maximum there.", "The remaining notes are on the crystal's structure and ground state.", "r²SCAN can give a metal moments that are too large, or that the real one lacks, and can choose the wrong order."], "caution": "The crystal's structure or ground state is in some doubt; see the notes after the results.", "values": {"mean_charges_e": {"Y": 0.63, "Sc": 0.74, "Al": -1.75}, "charges_of_unlike_sites_e": {"Y1": null, "Y2": null}, "mean_basin_volumes_Å3": {"Y": 25.7, "Sc": 19.1, "Al": 32.5}, "electrons_outside_the_atoms_per_formula_unit": null}, "structure": {"cell": {"a": 3.483, "c": 8.693}, "sites": [["Y", "1a", 0, 0, 0], ["Y", "1b", 0.5, 0.5, 0.3119], ["Sc", "1a", 0, 0, 0.5846], ["Al", "1b", 0.5, 0.5, 0.7747]], "relaxed_in": "r²SCAN", "starting_structure": "a calculated one from the Alexandria database"}, "ground_state": {"method": "r²SCAN", "program": "our DFT code", "energy_above_hull_meV_per_atom": 66, "magnetic_order": "antiferromagnetic"}, "notes_on_the_results": {"notes": ["The density has maxima away from the nuclei, whose electrons belong to no atom.", "Some maxima of the density away from the nuclei are so faint that a small change of the density could remove them, so we give no value for the electrons outside the atoms or the charges of Y's sites. Summed over a formula unit's atoms, the charges equal the number of those electrons, so the mean charges share that doubt.", "The basins leave out 2% of the cell, where the density is under 0.001 electrons per bohr³ or belongs to no atom.", "The remaining notes are on the crystal's structure and ground state.", "Another structure of this formula, one from Alexandria in space group Imm2, lies 24 meV per atom below the crystal."]}, "run_times": {"this_property": ["Our DFT code, r²SCAN single point with Bader charges (8 atoms, 980 k-points, spin-polarised): 90 s on 16 vCPUs (Intel Xeon)."]}}